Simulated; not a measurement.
{"material": "amorphous Zr₀.₉Al₀.₁O₁.₁₉N₀.₅₁ on GaN", "family": "amorphous insulators on GaN and silicon carbide", "design": {"channel": "GaN", "host": "Zr", "guest": "Al", "share": 0.1, "nitrogen": 0.3}, "what": "one cell of amorphous Zr₀.₉Al₀.₁O₁.₁₉N₀.₅₁", "formula": "Al4Zr35N20O46", "method": "Quenched from the melt with the learned potential PET-MAD, which also gave the vibrations, and relaxed with its cell in r²SCAN (our DFT code). The gap with vibrations is from one snapshot, so its difference from the gap at rest is noisy. A gap is at Γ. It passes over one filled level for every 20 anions, and up to as many empty ones that are spread over fewer than ten atoms. The optical permittivity is from r²SCAN in VASP.", "check_against_measurements": {"summary": "Barriers for holes were compared with 18 photoemission values from three groups, mostly of simple oxides on GaN. A change of insulator within one group's values was 0.63 eV off, against 1.03 eV for predicting no change, but among the metal oxides alone it was hardly better than predicting no change. Barriers for electrons failed the same check (1.6 eV off, no better than no change), and oxynitrides, the interface's own dipole and the other properties are unchecked.", "properties": {"barrier for holes": {"bar": "missed, with an error in a change of 0.63 eV, where 0.5 was allowed and predicting no change gives 1.03", "least_change_taken_as_resolved": "0.65 eV"}}, "failed": {"barrier for electrons": "an error in a change of 1.63 eV, against a bar of 0.50 and 1.60 for predicting no change"}}, "known_limit": "Against 12 measured cases on GaN and SiC, ten of this method's conduction edges were within about 0.8 eV, as often high as low. MgO's was about 3 eV too low, and that of an oxide of Al and Ti 1.5 eV too high. So a change in the barrier for electrons between insulators was no better than predicting none.", "caveats": ["By our own rule, a cell is partly crystallised if its cations' strongest Bragg peak is over half a perfect crystal's. Glassy ones have 0.15 to 0.4 of it, and some lie between.", "The hybrid's gaps of these glasses can miss those of real films by about 2 eV either way. Silica's is 9.9 eV against a measured 8.9 (Afanas'ev and Stesmans, 2000), and MgO's barriers on GaN are 2.3 eV for holes and 0.1 for electrons, against a measured 1.2 and 2.8 (Supardan and colleagues, 2019)."], "quench_ps": 14.1, "partly_crystallised": false, "density_g_cm3": 5.233, "optical_permittivity_zz": 5.457, "gap_ev": {"r2scan": 2.872, "hse06": 3.661, "dielectric_dependent_pbe0": 3.893, "dielectric_dependent_pbe0_with_vibrations": 3.682}, "cations": {"Al": {"anions_around": 4.25, "median_bond_angstrom": 1.862}, "Zr": {"anions_around": 6.343, "median_bond_angstrom": 2.156}}, "largest_force_left_ev_angstrom": 0.059, "structure_from_learned_potential": {"lattice_angstrom": [[11.209, 0.0, 0.0], [0.0, 11.209, 0.0], [0.0, 0.0, 11.209]], "sites_fractional": [["O", 0.1706, 0.2252, 0.5338], ["Al", 0.9292, 0.4534, 0.7283], ["Zr", 0.3383, 0.5633, 0.1159], ["Zr", 0.0571, 0.5312, 0.2774], ["Zr", 0.9263, 0.692, 0.5113], ["Zr", 0.0099, 0.3142, 0.4651], ["N", 0.5738, 0.6703, 0.6696], ["O", 0.8414, 0.8562, 0.1881], ["O", 0.6871, 0.4077, 0.2863], ["N", 0.4627, 0.0529, 0.2031], ["O", 0.2331, 0.5636, 0.2632], ["O", 0.8381, 0.3178, 0.7381], ["Zr", 0.6753, 0.8893, 0.8782], ["Zr", 0.1941, 0.7672, 0.5341], ["N", 0.0999, 0.2376, 0.8056], ["Zr", 0.9263, 0.1781, 0.8237], ["Al", 0.6929, 0.9497, 0.629], ["Zr", 0.136, 0.3516, 0.9634], ["Al", 0.2375, 0.8033, 0.0432], ["Zr", 0.9544, 0.9842, 0.5424], ["O", 0.9375, 0.3244, 0.282], ["O", 0.3677, 0.7616, 0.1254], ["O", 0.3692, 0.0584, 0.4799], ["N", 0.5152, 0.8164, 0.9349], ["N", 0.6574, 0.9803, 0.0496], ["Zr", 0.3987, 0.8517, 0.7913], ["Zr", 0.692, 0.2493, 0.6217], ["O", 0.0334, 0.401, 0.6215], ["O", 0.8167, 0.2902, 0.4742], ["Zr", 0.5409, 0.6322, 0.8903], ["N", 0.7904, 0.1949, 0.1326], ["O", 0.045, 0.4396, 0.1131], ["Zr", 0.1213, 0.0492, 0.114], ["O", 0.0268, 0.4979, 0.845], ["O", 0.8024, 0.0543, 0.8699], ["Zr", 0.6174, 0.5528, 0.2055], ["O", 0.2758, 0.9139, 0.9321], ["Zr", 0.4479, 0.1013, 0.6614], ["Zr", 0.847, 0.1611, 0.3112], ["O", 0.9651, 0.6679, 0.1834], ["O", 0.532, 0.8514, 0.3096], ["O", 0.3704, 0.8088, 0.5689], ["N", 0.7189, 0.6741, 0.8873], ["Zr", 0.204, 0.0851, 0.8402], ["Zr", 0.201, 0.0933, 0.4203], ["N", 0.3318, 0.207, 0.7646], ["N", 0.7954, 0.8374, 0.7018], ["O", 0.6582, 0.7319, 0.153], ["O", 0.0836, 0.7695, 0.8461], ["Zr", 0.0128, 0.8244, 0.2716], ["O", 0.3369, 0.4036, 0.5745], ["O", 0.3004, 0.9879, 0.7126], ["N", 0.1417, 0.8758, 0.1528], ["O", 0.5741, 0.144, 0.5268], ["O", 0.206, 0.1373, 0.2508], ["Zr", 0.8187, 0.7021, 0.0597], ["O", 0.9629, 0.0463, 0.2061], ["Zr", 0.3461, 0.2372, 0.14], ["Zr", 0.5209, 0.0286, 0.3782], ["O", 0.5647, 0.2291, 0.7507], ["O", 0.7758, 0.5167, 0.0941], ["O", 0.9493, 0.2841, 0.9715], ["Zr", 0.7418, 0.4665, 0.4417], ["N", 0.4995, 0.2455, 0.0283], ["N", 0.8798, 0.8495, 0.4254], ["N", 0.2194, 0.1722, 0.0088], ["O", 0.4538, 0.5282, 0.2653], ["O", 0.6355, 0.4082, 0.5685], ["O", 0.7948, 0.0717, 0.6029], ["O", 0.3766, 0.3017, 0.3112], ["Zr", 0.955, 0.8799, 0.8081], ["Zr", 0.5066, 0.8761, 0.1224], ["Zr", 0.2036, 0.3269, 0.6821], ["Zr", 0.8719, 0.3622, 0.1143], ["O", 0.6918, 0.0647, 0.3147], ["N", 0.559, 0.9643, 0.7324], ["O", 0.632, 0.8953, 0.4923], ["O", 0.1438, 0.4079, 0.3879], ["N", 0.297, 0.3961, 0.0548], ["N", 0.9916, 0.1253, 0.4339], ["O", 0.0178, 0.0304, 0.7167], ["O", 0.9212, 0.5181, 0.4225], ["N", 0.36, 0.6713, 0.8079], ["Zr", 0.8478, 0.0057, 0.0567], ["Zr", 0.4006, 0.5534, 0.6672], ["Al", 0.7365, 0.6796, 0.7231], ["Zr", 0.4388, 0.3156, 0.8712], ["N", 0.0802, 0.6954, 0.4022], ["O", 0.4126, 0.5946, 0.483], ["O", 0.0306, 0.8035, 0.6168], ["O", 0.5022, 0.4687, 0.8005], ["N", 0.8572, 0.8466, 0.9584], ["O", 0.2075, 0.6483, 0.0095], ["Zr", 0.7195, 0.8205, 0.3261], ["Zr", 0.1722, 0.6188, 0.8291], ["N", 0.6861, 0.6487, 0.3901], ["O", 0.2589, 0.4374, 0.8201], ["Zr", 0.5277, 0.7319, 0.508], ["O", 0.5147, 0.5535, 0.0488], ["Zr", 0.6116, 0.14, 0.1224], ["Zr", 0.329, 0.449, 0.3895], ["O", 0.8462, 0.5766, 0.6587], ["O", 0.1329, 0.9304, 0.4514], ["O", 0.2037, 0.62, 0.641], ["O", 0.0191, 0.0341, 0.9532]]}, "structure_after_r2scan": {"lattice_angstrom": [[11.013, 0.356, -0.276], [0.356, 11.224, -0.294], [-0.276, -0.294, 11.106]], "sites_fractional": [["O", 0.1847, 0.2237, 0.5391], ["Al", 0.9228, 0.4493, 0.7344], ["Zr", 0.3302, 0.5683, 0.129], ["Zr", 0.0474, 0.5334, 0.2903], ["Zr", 0.935, 0.6941, 0.542], ["Zr", 0.012, 0.312, 0.4722], ["N", 0.5701, 0.6794, 0.6188], ["O", 0.8374, 0.8535, 0.1832], ["O", 0.7015, 0.4125, 0.2816], ["N", 0.4564, 0.0689, 0.1975], ["O", 0.2285, 0.5482, 0.27], ["O", 0.8384, 0.3146, 0.7385], ["Zr", 0.6757, 0.8883, 0.8701], ["Zr", 0.198, 0.7489, 0.5343], ["N", 0.1022, 0.2368, 0.8113], ["Zr", 0.9239, 0.1735, 0.8293], ["Al", 0.705, 0.9316, 0.6091], ["Zr", 0.1238, 0.3648, 0.9729], ["Al", 0.2228, 0.7973, 0.0201], ["Zr", 0.9578, 0.9829, 0.5457], ["O", 0.9398, 0.3079, 0.2884], ["O", 0.3846, 0.7394, 0.0678], ["O", 0.3748, 0.0572, 0.4882], ["N", 0.5001, 0.8383, 0.9013], ["N", 0.6502, 0.9751, 0.0426], ["Zr", 0.429, 0.8373, 0.7212], ["Zr", 0.69, 0.252, 0.6137], ["O", 0.0344, 0.3949, 0.6342], ["O", 0.815, 0.2994, 0.4781], ["Zr", 0.517, 0.6518, 0.9199], ["N", 0.7992, 0.1783, 0.1299], ["O", 0.0352, 0.4314, 0.1277], ["Zr", 0.1419, 0.0347, 0.121], ["O", 0.0132, 0.5084, 0.8561], ["O", 0.812, 0.0355, 0.8652], ["Zr", 0.6236, 0.5563, 0.2001], ["O", 0.2851, 0.9505, 0.0063], ["Zr", 0.4629, 0.1109, 0.67], ["Zr", 0.8547, 0.1523, 0.3128], ["O", 0.9614, 0.6632, 0.1862], ["O", 0.5197, 0.8565, 0.2807], ["O", 0.3671, 0.8264, 0.5295], ["N", 0.694, 0.6794, 0.8751], ["Zr", 0.2269, 0.1002, 0.8614], ["Zr", 0.1992, 0.0762, 0.4293], ["N", 0.347, 0.2162, 0.7926], ["N", 0.8086, 0.8136, 0.6863], ["O", 0.656, 0.7213, 0.1295], ["O", 0.1296, 0.7989, 0.8721], ["Zr", 0.0184, 0.8249, 0.2768], ["O", 0.3447, 0.4036, 0.5902], ["O", 0.3212, 0.9874, 0.7296], ["N", 0.1476, 0.8536, 0.1591], ["O", 0.5664, 0.156, 0.5209], ["O", 0.2148, 0.1308, 0.2675], ["Zr", 0.8207, 0.6913, 0.0486], ["O", 0.9758, 0.0257, 0.2178], ["Zr", 0.348, 0.2387, 0.1527], ["Zr", 0.5183, 0.0342, 0.3747], ["O", 0.5849, 0.2274, 0.7476], ["O", 0.775, 0.511, 0.0838], ["O", 0.9411, 0.2876, 0.973], ["Zr", 0.7412, 0.4776, 0.4507], ["N", 0.5007, 0.2506, 0.0435], ["N", 0.8758, 0.8462, 0.432], ["N", 0.2059, 0.1862, 0.0309], ["O", 0.4615, 0.5944, 0.2863], ["O", 0.6157, 0.4218, 0.5648], ["O", 0.7898, 0.0637, 0.5963], ["O", 0.3998, 0.3222, 0.3134], ["Zr", 0.9679, 0.8825, 0.8117], ["Zr", 0.4734, 0.9016, 0.089], ["Zr", 0.2116, 0.3219, 0.6943], ["Zr", 0.8652, 0.3527, 0.1227], ["O", 0.6883, 0.0772, 0.3146], ["N", 0.5759, 0.9587, 0.7107], ["O", 0.6235, 0.8922, 0.4709], ["O", 0.1412, 0.4014, 0.3967], ["N", 0.3004, 0.3991, 0.056], ["N", 0.9981, 0.124, 0.4475], ["O", 0.0143, 0.0345, 0.7265], ["O", 0.9209, 0.5203, 0.4317], ["N", 0.3568, 0.667, 0.7661], ["Zr", 0.859, 0.9899, 0.0587], ["Zr", 0.4612, 0.5348, 0.6553], ["Al", 0.7213, 0.6753, 0.7107], ["Zr", 0.4312, 0.3521, 0.9125], ["N", 0.08, 0.6894, 0.4062], ["O", 0.3585, 0.6074, 0.4952], ["O", 0.0434, 0.8297, 0.627], ["O", 0.5177, 0.4801, 0.8201], ["N", 0.87, 0.828, 0.95], ["O", 0.2011, 0.6336, 0.0056], ["Zr", 0.7179, 0.8172, 0.3158], ["Zr", 0.1759, 0.6172, 0.8158], ["N", 0.687, 0.6497, 0.3737], ["O", 0.2502, 0.4444, 0.8338], ["Zr", 0.4973, 0.7193, 0.4418], ["O", 0.5026, 0.5246, 0.0524], ["Zr", 0.6171, 0.1361, 0.1297], ["Zr", 0.3137, 0.4442, 0.4084], ["O", 0.8294, 0.5613, 0.6488], ["O", 0.1306, 0.9137, 0.4429], ["O", 0.1086, 0.627, 0.6417], ["O", 0.0203, 0.0289, 0.9677]]}, "run_times": ["r²SCAN and HSE06 on the channel's crystal in our DFT code (4 atoms): 11 s on 16 vCPUs (Intel Xeon).", "melt, quench and vibrations of the glass with PET-MAD, 6 runs (105 atoms): 1,179 to 2,514 s each on 4 vCPUs (AMD EPYC, Intel Xeon).", "r²SCAN relaxation of the glass in our DFT code, 6 runs (105 atoms): 302 to 735 s each on 16 vCPUs (AMD EPYC, Intel Xeon).", "levels of the glass in our DFT code, once with HSE06 and twice with dielectric-dependent PBE0, 6 runs (105 atoms): 229 to 578 s each on 16 vCPUs (AMD EPYC, Intel Xeon).", "melt and quench of the insulator on the channel with PET-MAD, 10 runs (284 atoms): 726 to 1,392 s each on 16 vCPUs (AMD EPYC, Intel Xeon).", "r²SCAN relaxation of the stack in our DFT code, 10 runs (374 atoms): 342 to 961 s each on 16 vCPUs (AMD EPYC, Intel Xeon)."]}